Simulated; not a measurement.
{"formula": "BaCaHgCl6", "space_group": "P-31c", "property": "orbital make-up of the electronic states", "method": {"name": "r²SCAN+rVV10, with Löwdin's projections of the states", "program": "our DFT code", "known_error": "In our tests on 61 crystals, our DFT code and VASP agreed within 0.05 eV on a centre and 1 point on a share nine times in ten, but another choice of orbitals often changes a share by 10 to 60% of itself, and typically moves a centre by 0.1 eV, or by 0.3 for an early metal's d and 0.7 for a metal's p."}, "notes": ["Our DFT code projects the states on free atoms' orbitals, made orthogonal by Löwdin's method, and our own script averages over energy, so counts and shares are approximate.", "A shell's centre is the mean energy of the middle 80% of its filled states, over all its element's atoms, and its marks are the means around their 10% and 90% points. Its count includes its share of the bonds, so a formally empty shell has one too.", "Energies are from the valence-band top, and states are counted down to −17 eV. A shell may have gaps between its marks, so its centre is a mean and needn't be a level. Weight in a distant band can pull a mark far out, and the centre too.", "The shares of the highest filled and the lowest empty state are means over any states that are degenerate with them. Those within 0.3 eV can differ, since a flatter band nearby can outweigh that state.", "The empty d shells of Ba and Ca are projected on for the shares, and not for the counts.", "The d shells of Ba and Ca are wide enough to take in part of the neighbours' states, so their weight in the filled states can be too high.", "These states are calculated without spin–orbit coupling, which would split Ba 5p and Hg 5d.", "The remaining notes are on the crystal's structure and ground state.", "The gap of a halide in r²SCAN+rVV10 is typically 25 to 35% too narrow, by our tests."], "caution": "Some of these results are doubtful; see the notes after them.", "values": {"filled_shells": {"Ba 5p": {"electrons_per_atom": 6.0, "centre_eV": -10.72, "lower_mark_eV": -11.1, "upper_mark_eV": -10.7}, "Hg 5d": {"electrons_per_atom": 10.0, "centre_eV": -4.84, "lower_mark_eV": -5.1, "upper_mark_eV": -3.0}, "Cl 3p": {"electrons_per_atom": 5.7, "centre_eV": -1.27, "lower_mark_eV": -2.7, "upper_mark_eV": -0.3}}, "shares_within_0.3_eV_of_the_valence_band_top_percent": {"Cl 3p": 84, "Hg 5d": 13, "Ba 5d": 2, "the rest": 2}, "shares_within_0.3_eV_of_the_conduction_band_bottom_percent": {"Cl 3p": 28, "Ba 5d": 5, "Ca 3d": 2, "the rest": 65}, "shares_of_the_highest_filled_state_percent": {"Cl 3p": 86, "Hg 5d": 13, "the rest": 1}, "shares_of_the_lowest_empty_state_percent": {"Cl 3p": 23, "Ca 3d": 2, "the rest": 74}}, "structure": {"cell": {"a": 6.936, "c": 13.157}, "sites": [["Ba", "2b", 0, 0, 0], ["Ca", "2c", "1/3", "2/3", 0.25], ["Hg", "2d", "2/3", "1/3", 0.25], ["Cl", "12i", 0.0051, 0.3664, 0.6326]], "relaxed_in": "r²SCAN+rVV10", "starting_structure": "a calculated one from the Alexandria database"}, "ground_state": {"method": "r²SCAN+rVV10", "program": "our DFT code", "energy_above_hull_meV_per_atom": 65, "magnetic_order": "none"}, "notes_on_the_results": {"notes": ["The highest energy at which Ba 5p holds most of the states is −10.65 eV, and the next band begins 5.55 eV above that.", "The rest of the states lies in shells that aren't named, such as most elements' outer s, or in no orbital, as between the atoms. At the conduction-band bottom it is so large that the named shells are a poor description. Most metals' empty p shells aren't projected on, so their neighbours' counts and shares take in part of that weight."]}, "run_times": {"this_property": ["Our DFT code, r²SCAN+rVV10 single point with density of states, 2 runs (18 atoms, 48 k-points, 405-point k-mesh for the density of states): 36 to 46 s each on 16 vCPUs (Intel Xeon).", "Of these, the runs added for the analysis of the shells (methods run: r²SCAN+rVV10) used 12 vCPU-minutes.", "Of these, the runs added for the analysis of the band edges (methods run: r²SCAN+rVV10) used 9.6 vCPU-minutes.", "A calculation may also rest on runs that weren't added for it."]}}